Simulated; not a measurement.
{"formula": "KTl2YBr6", "space_group": "R3", "property": "refractive index and optical absorption", "method": {"name": "r²SCAN with spin–orbit coupling, by independent particles, with the shift that would give HSE06's gap without the coupling, and without excitons, local fields or phonons", "program": "dft", "known_error": "In our tests it missed 15 measured gaps of compounds of Tl, Pb or Bi by 0.4 eV on average, mostly too low, and eight refractive indices were 4% too high."}, "notes": ["Each transition is smeared by 0.1 eV, which limits how well an onset is placed.", "In our tests on five halides of Tl or Pb, HSE06's gap with the coupling was 0.4 to 1.0 eV narrower than the measured one.", "The remaining notes are on the crystal's structure and ground state.", "The gap of a halide in r²SCAN+rVV10 is typically 25 to 35% too narrow, by our tests.", "With spin–orbit coupling a gap in r²SCAN+rVV10 is usually too narrow, so it needn't be nearer the real one than the gap without."], "values": {"refractive_index_at_long_wavelengths": 1.9, "electronic_permittivity": 3.61, "refractive_index_at_589_nm": 1.96, "refractive_index_at_589_nm_by_polarisation": {"across c": 1.98, "along c": 1.93}, "birefringence_at_long_wavelengths": 0.044, "birefringence_at_589_nm": 0.052, "abbe_number": 20, "onset_of_direct_absorption_at_1_per_μm_eV": 4.52, "onset_above_band_gap_eV": 0.05, "onset_of_direct_absorption_at_10_per_μm_eV": 4.59, "direct_absorption_at_589_nm_per_μm": 0, "efficiency_of_an_ideal_solar_cell_0.5_μm_thick_by_direct_absorption_percent": 0.0}, "structure": {"cell": {"a": 8.13, "c": 19.047}, "sites": [["K", "3a", 0, 0, 0], ["Tl", "3a", 0, 0, 0.2184], ["Tl", "3a", 0, 0, 0.733], ["Y", "3a", 0, 0, 0.5101], ["Br", "9b", 0.0232, 0.7412, 0.601], ["Br", "9b", 0.077, 0.3517, 0.0994]], "relaxed_in": "r²SCAN+rVV10", "starting_structure": "a calculated one from the Alexandria database"}, "ground_state": {"method": "r²SCAN+rVV10", "program": "dft", "energy_above_hull_meV_per_atom": 46, "magnetic_order": "none"}, "notes_on_the_results": {"notes": ["Every transition is moved up by 0.54 eV, which without the coupling would make the least direct gap 4.92 eV, as in HSE06. The coupling narrows r²SCAN's least direct gap by 0.39 eV, to 3.99 eV, which the shift makes 4.52 eV. It narrows r²SCAN's band gap by 0.42 eV, and the same change turns the 4.89 eV in HSE06 into 4.47 eV.", "Up to 12 eV, the mean ε₂, smoothed by 0.1 eV, has peaks of 4.8 at 6.0 eV, 4.1 at 7.2 eV, 3.4 at 8.9 eV and 2.9 at 10.1 eV.", "Without the coupling, by the same functional and shift, absorption would reach 1 per μm at 4.92 eV, which is 0.03 eV above its band gap of 4.89 eV; the index at 589 nm would be 1.94; the Abbe number would be 22.3; a film's efficiency would be 0.0%."]}, "run_times": {"this_property": ["r²SCAN single point, 2 runs (10 atoms): 13 s (3×3×3 k-mesh) and 23 s (5×5×5 k-mesh) on 4 vCPUs (Intel Xeon).", "r²SCAN single point with band energies, 2 runs (10 atoms, 3×3×3 k-mesh): 14 s (bands at 26 k-points) and 33 s (bands at 48 k-points) on 4 vCPUs (Intel Xeon).", "HSE06 single point with band energies (10 atoms, 16 k-points, bands at 3 k-points): 17 s on 16 vCPUs (AMD EPYC).", "r²SCAN+SOC single point with band energies (10 atoms, 3×3×3 k-mesh, with a search for the band edges over many further k-points): 5 s on 16 vCPUs (AMD EPYC).", "r²SCAN+SOC single point with independent-particle optics (10 atoms, 4×4×4 k-mesh, 12×12×12 k-mesh for the optics, 222 bands): 17 min on 16 vCPUs (Intel Xeon).", "r²SCAN single point with independent-particle optics (10 atoms, 4×4×4 k-mesh, 12×12×12 k-mesh for the optics, 111 bands): 68 s on 16 vCPUs (AMD EPYC).", "r²SCAN single point with independent-particle optics (10 atoms, 4×4×4 k-mesh, 111 bands, k·p interpolation between the k-points): 65 s on 4 vCPUs (Intel Xeon).", "Together these used 5.1 vCPU-hours."]}}